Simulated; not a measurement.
{"formula": "NpO2I", "space_group": "P2_1/m", "property": "band gap", "method": {"name": "HSE06, without phonons or spin–orbit coupling", "program": "dft", "known_error": "We have no test on such magnets, and in our tests on four magnetic dioxides of actinides HSE06 missed the measured gap by 0.3 eV on average."}, "notes": ["Whether the gap is direct is judged in the zone of the magnetic cell, which is twice as large as the crystal's primitive cell and folds its bands.", "HSE06 with spin–orbit coupling isn't set up here for magnets.", "Spin–orbit coupling, which is left out, splits a partly filled f shell, and may change this gap markedly.", "The remaining notes are on the crystal's structure and ground state.", "A partly filled 5f shell has several states in r²SCAN, and a calculation can end in one that is up to 0.1 eV per atom above the lowest, with another gap and another ranking of the magnetic orders. An order of the 5f electrons can distort a crystal far more here than it really does: in our tests it strained a cubic one by 3.5%.", "The ground state's moments on neptunium are the spins alone, without the orbital moments that spin–orbit coupling brings. The real moments on neptunium, and their order, may be quite different, or they may vanish.", "r²SCAN puts the filled 5f levels of neptunium too high and the empty ones too low, so the real gap may be much wider than r²SCAN's, as it was by 1.5 to 2 eV in our tests of three dioxides.", "The ground state's two gaps alone don't show whether spin–orbit coupling has inverted the bands.", "r²SCAN+rVV10 can choose the wrong magnetic order, or give one to a crystal that really has none."], "structure": {"cell": {"a": 4.094, "b": 4.025, "c": 11.09, "beta": 100.16}, "sites": [["Np", "2e", 0.0442, 0.25, 0.141], ["O", "2e", 0.5501, 0.25, 0.1439], ["O", "2e", 0.9916, 0.25, 0.9316], ["I", "2e", 0.8158, 0.25, 0.6375]], "relaxed_in": "r²SCAN+rVV10", "starting_structure": "a guess, made by putting other elements into a known structure and scaling its cell"}, "values": {"band_gap_eV": 1.27, "gap_type": "indirect, but nearly direct", "least_direct_gap_eV": 1.29, "band_gap_with_spin_orbit_eV": null}, "ground_state": {"method": "r²SCAN+rVV10", "program": "dft", "energy_above_hull_meV_per_atom": 193, "band_gap_eV": 0.44, "band_gap_with_spin_orbit_eV": 0.26, "magnetic_order": "antiferromagnetic"}, "notes_on_the_results": {"notes": ["The remaining notes are on the crystal's structure and ground state.", "The crystal's relaxation began in space group Cmcm with 8 atoms in the primitive cell, and didn't keep that symmetry."]}, "run_times": {"this_property": ["HSE06 single point with band energies, 2 runs (16 atoms, 24 k-points, bands at 7 k-points, spin-polarised): 15 to 21 min each on 16 vCPUs (Intel Xeon).", "PBEsol+U single point, 2 runs (16 atoms, 8 k-points, spin-polarised): 50 to 82 s each on 4 vCPUs (Intel Xeon).", "PBEsol+U search for the lowest filling of the orbitals (16 atoms, 8 k-points, spin-polarised, light settings): 2.2 min on 4 vCPUs (Intel Xeon).", "Together these used 9.9 vCPU-hours."]}}